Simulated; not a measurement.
{"formula": "VPd4Cu", "space_group": "Pmmm", "property": "altermagnetism and spin splitting", "method": {"name": "r²SCAN", "program": "dft", "known_error": "Its classing of a given order agreed with a second analysis for all 137 antiferromagnets in our tests, so it is as sure as the calculated order and structure."}, "notes": ["The remaining notes are on the crystal's structure and ground state.", "r²SCAN can give a metal moments that are too large, or that the real one lacks, and can choose the wrong order."], "values": {"is_altermagnet": false, "largest_spin_moment_within_a_sphere_μB": 1.49}, "structure": {"cell": {"a": 2.74, "b": 3.813, "c": 8.132}, "sites": [["V", "1a", 0, 0, 0], ["Pd", "2q", 0, 0, 0.3362], ["Pd", "2t", 0.5, 0.5, 0.1639], ["Cu", "1h", 0.5, 0.5, 0.5]], "relaxed_in": "r²SCAN", "starting_structure": "a calculated one from the Alexandria database"}, "ground_state": {"method": "r²SCAN", "program": "dft", "energy_above_hull_meV_per_atom": 32, "magnetic_order": "antiferromagnetic"}, "notes_on_the_results": {"notes": ["In the calculated order, spins are opposed in all of the V–V pairs at 2.74 Å and in all at 3.81 Å. The real crystal's pattern can be another.", "It isn't an altermagnet, since a translation takes one spin's atoms to the other's, which makes the two spins' bands the same at every k-point. None of the orders that were searched is one."]}}